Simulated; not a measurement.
{"formula": "Ni2SiP", "space_group": "P2_1/c", "property": "relaxed structure and formation energy", "method": {"name": "r²SCAN", "program": "dft", "known_error": "On compounds other than oxides and halides in our tests, it missed measured formation enthalpies by 0.06 eV per atom and volumes by 1.6% on average. Its competing phases and elements may have used any of our builds. Put on one zero, their energies agreed within 0.13 meV per atom in nine of ten, but about one magnetic run in fifty ended in another state."}, "notes": ["A learned potential took the relaxation's first steps, and DFT finished it. No distortion of lower symmetry was looked for, except any that an order of spins or orbitals brings, so the crystal may be unstable against one.", "The hull is built from a list of measured and predicted phases of these elements, in the same method. Most of those were relaxed by a learned potential and then loosely by DFT, which in a few left the potential's cell as it was.", "In our tests the cohesive energies of 22 transition metals missed by 0.4 eV per atom on average, and a compound carries its elements' errors in proportion.", "The states at the Fermi level are averaged over about 0.1 eV.", "A label such as Ni1 counts that element's sites, in the structure's order.", "The formation energy is relative to ferromagnetic fcc Ni, diamond Si and black P (measured enthalpies usually start from red P or else from white P, which lies higher)."], "structure": {"cell": {"a": 6.794, "b": 5.754, "c": 4.95, "beta": 90.08}, "sites": [["Ni", "4e", 0.1156, 0.2061, 0.4952], ["Ni", "4e", 0.3637, 0.7122, 0.007], ["Si", "4e", 0.3793, 0.0913, 0.1992], ["P", "4e", 0.1295, 0.5727, 0.3053]], "relaxed_in": "r²SCAN", "before_relaxation": {"source": "a calculated one from the Alexandria database", "space_group": "P2_1/c", "cell": {"a": 6.762, "b": 5.721, "c": 5.075, "beta": 90.12}, "sites": [["Ni", "4e", 0.1162, 0.198, 0.4954], ["Ni", "4e", 0.3659, 0.6987, 0.0072], ["Si", "4e", 0.378, 0.0889, 0.1872], ["P", "4e", 0.1302, 0.5718, 0.3153]]}}, "values": {"formation_energy_eV_per_atom": -0.435, "energy_above_hull_meV_per_atom": 47, "cohesive_energy_eV_per_atom": 4.77, "band_gap_eV": 0.0, "states_at_fermi_level_per_eV_per_atom": 0.41, "unenhanced_sommerfeld_coefficient_mJ_per_K2_per_mol_of_atoms": 0.96, "density_g_per_cm3": 6.06, "volume_Å3_per_atom": 12.09, "magnetic_order": "none", "dimensions_of_bonding": 3, "is_polar": false, "nearest_neighbours_Å": {"Ni–P": 2.22, "Ni–Si": 2.32}, "neighbours": {"Ni1": "4 P at 2.22 to 2.36 Å, 2 Si at 2.36 and 2.41 Å and 3 Ni (2 at 2.53 and 1 at 2.84 Å)", "Ni2": "2 P at 2.25 and 2.32 Å, 4 Si (2 at 2.32, 1 at 2.37 and 1 at 2.38 Å) and 2 Ni at 2.51 Å", "Si": "6 Ni at 2.32 to 2.41 Å, 1 P at 2.75 Å and 1 Si at 2.77 Å [2 more P at 3.29 to 3.34 Å]", "P": "6 Ni at 2.22 to 2.36 Å and 1 Si at 2.75 Å"}, "lowest_mixture_of_other_formulas": [{"formula": "NiSi", "space_group": "Pnma", "share_of_atoms": 0.357, "formation_energy_eV_per_atom": -0.475, "structure_is_from": "the Materials Project"}, {"formula": "NiP2", "space_group": "Pnnm", "share_of_atoms": 0.321, "formation_energy_eV_per_atom": -0.436, "structure_is_by_analogy": true}, {"formula": "Ni6Si2P", "space_group": "P-62m", "share_of_atoms": 0.321, "formation_energy_eV_per_atom": -0.533, "structure_is_by_analogy": true}], "energy_above_that_mixture_meV_per_atom": 47}, "notes_on_the_results": {"notes": ["Through its 4 P, Ni1 shares edges with 5 Ni, and corners with 10 Ni (Ni–P–Ni 81 to 137°). Through its 2 P, Ni2 shares an edge with 1 Ni, and corners with 8 Ni (Ni–P–Ni 67 to 137°). That count leaves out Si.", "Another structure of this formula, one from the Materials Project in space group Pbca, lies 23 meV per atom below the crystal. That structure has a formation energy of −0.458 eV per atom and 12.3 Å³ per atom, and is listed with 32 atoms in its primitive cell. On its own mesh of k-points, that structure's gap is zero in r²SCAN. The Materials Project or the COD lists a sample in that space group.", "The NiP₂ in the mixture lies 20 meV per atom below a measured form, which is in space group C2/c (COD 1526196).", "No lower state came from starting with parallel spins."]}, "run_times": {"relaxation_and_ground_state": ["The learned potential PET-OMat, first guess at the structure, which DFT may not use (16 atoms): 7 s on 4 vCPUs (Intel Xeon).", "r²SCAN single point, 2 runs (16 atoms): 29 s (168 k-points, light settings) and 35 s (48 k-points, spin-polarised) on 4 vCPUs (Intel Xeon).", "r²SCAN single point, 3 runs (16 atoms): from 14 s (168 k-points, spin-polarised, light settings) to 21 s (420 k-points) on 16 vCPUs (Intel Xeon), summing to 52 s.", "r²SCAN relaxation, 2 runs (16 atoms): 24 s (200 k-points, 9 steps) and 35 s (420 k-points, 6 steps) on 16 vCPUs (Intel Xeon).", "r²SCAN single point with band energies (16 atoms, 240 k-points, bands at 324 k-points): 38 s on 16 vCPUs (AMD EPYC).", "Together these used 44 vCPU-minutes."]}}